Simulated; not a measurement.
{"formula": "Al4Sb3As", "space_group": "P-43m", "property": "a dopant's or impurity's charge states, levels and formation energy", "of": {"defect": "Se on As's site"}, "series": ["Guests on As's site in Al4Sb3As (P-43m)", "Se on As's site in different crystals"], "results": {"r²SCAN+rVV10": {"method": {"name": "r²SCAN+rVV10 supercell at one k-point, searched from several starting structures in PBEsol, corrected for its size, and set against HSE06's band edges, with the energies of the states that are stable or nearly so from a larger supercell of 96 atoms at four k-points", "program": "VASP 6.6.1 for the supercells and the alignment of the band edges, and our DFT code for the host's permittivities, gap in HSE06 and competing phases, with our own scripts for the search, the relaxations and the size correction", "known_error": "As it's run here, 16 levels of single donors were 0.12 eV from measured ones on average, or 39% of their mean depth. It gave no value for 4 more, which may be the harder ones. The tests of the method as it's run here weren't blind: the calculation, and our rules for which values count, were refined after results on those cases had been seen, though nothing was fitted to them. With earlier builds and no larger supercell, a blind test missed our pass mark on 20 donors, whose depths were 0.15 eV from measured ones on average (75% of the mean depth). Formation energies were checked only for 8 interstitial 3d metals in Si, and were 0.43 eV (16%) from measured ones on average, and mostly too low.", "formation_energies": "They are VASP's, all lowered by 0.03 eV, which is our DFT code's difference from it on single points at a charge of +1, each with its own elements. That is because VASP's PAW files here are lighter."}, "values": {"host_band_gap_in_HSE06_eV": 1.42, "stable_charges": [1, 0], "further_charges_may_be_stable": true, "transition_levels": [{"charges": "+1/0", "rests_on": "a hydrogen-like model with r²SCAN's band mass", "above_valence_band_eV": 1.4, "below_conduction_band_eV": 0.02, "kind": "shallow donor"}], "formation_energy_with_fermi_level_at_valence_band_top_eV": {"+1": -0.41, "0": 0.99}, "formation_energy_with_fermi_level_in_mid_gap_eV": 0.3, "growth_for_these_energies": {"favours_the_defect": "most", "chemical_potentials_from_elements_at_0_K_eV": {"Se": -1.65, "As": -1.22}, "in_equilibrium_with": ["the phases into which the crystal would decompose, in its place", "elemental Al", "solid AlAs from the Materials Project", "solid Al₂Se₃ from the Materials Project"]}}, "bader_charges": {"method": "Bader's partition of r²SCAN+rVV10's density in our DFT code, on VASP's structures and spins, in units of e. They are usually much smaller than formal charges.", "by_the_cell's_charge": {"+1": {"guest": -1.56, "atom_that_it_replaces": -2.03, "nearest_neighbours": [{"element": "Al", "count": 4, "mean_charge": 1.9, "in_the_perfect_crystal": 1.91}]}}}, "second_code": {"method": "Our DFT code repeated the stable states in r²SCAN+rVV10 as single points on VASP's structures and spins, with its own PAW files and its own energies of the elements. It then searched each for a lower electronic state, with the spin free and the atoms held. The structures, the band edges, any change in a larger supercell and any hydrogen-like estimate are taken from the first calculation, so those aren't checked.", "formation_energy_from_the_elements_in_mid_gap": {"VASP_eV": -0.11, "dft_eV": -0.14, "difference_as_percent": -23.6}, "search_by_charge": {"+1": "It found no state more than 0.05 eV lower."}}}, "HSE06": {"method": {"name": "HSE06 supercell at one k-point, with the atoms relaxed from where r²SCAN+rVV10 left them after a search in PBEsol, and corrected for its size, with r²SCAN+rVV10's changes of energy in a larger supercell of 96 atoms at four k-points", "program": "Our DFT code, after the semilocal runs in VASP 6.6.1, with our own scripts for the search, the relaxations and the size correction", "known_error": "As it's run here, 19 levels of single donors were 0.10 eV from measured ones on average, or 32% of their mean depth. It gave no value for 1 more, which may be the harder ones. The tests of the method as it's run here weren't blind: the calculation, and our rules for which values count, were refined after results on those cases had been seen, though nothing was fitted to them. With an earlier build of VASP, no larger supercell and the atoms held, a blind test missed our pass mark on 20 donors, whose depths were 0.13 eV from measured ones on average (59% of the mean depth)."}, "values": {"host_band_gap_eV": 1.42, "stable_charges": [1, 0], "further_charges_may_be_stable": true, "transition_levels": [{"charges": "+1/0", "rests_on": "a hydrogen-like model with r²SCAN's band mass", "above_valence_band_eV": 1.4, "below_conduction_band_eV": 0.02, "kind": "shallow donor"}]}}, "DD-RSH-CAM": {"method": {"name": "DD-RSH-CAM supercell at one k-point, with the atoms relaxed from where r²SCAN+rVV10 left them after a search in PBEsol, and corrected for its size, with r²SCAN+rVV10's changes of energy in a larger supercell of 96 atoms at four k-points", "program": "Our DFT code, after the semilocal runs in VASP 6.6.1, with our own scripts for the search, the relaxations and the size correction", "known_error": "As it's run here, 20 levels of single donors were 0.15 eV from measured ones on average, or 50% of their mean depth, and mostly too deep. The tests of the method as it's run here weren't blind: the calculation, and our rules for which values count, were refined after results on those cases had been seen, though nothing was fitted to them. With an earlier build of VASP, no larger supercell and the atoms held, a blind test missed our pass mark on 17 donors, whose depths were 0.19 eV from measured ones on average (79% of the mean depth)."}, "values": {"host_band_gap_eV": 1.47, "stable_charges": [1, 0], "further_charges_may_be_stable": true, "transition_levels": [{"charges": "+1/0", "rests_on": "a hydrogen-like model with r²SCAN's band mass", "above_valence_band_eV": 1.45, "below_conduction_band_eV": 0.02, "kind": "shallow donor"}]}}}, "agreement": "The functionals r²SCAN+rVV10, HSE06 and DD-RSH-CAM agree that this defect can turn positive (a donor level), and that it is stable at a charge of +1 and 0. A level counts here however deep it is, and needn't dope the crystal. Further charges may be stable in each. The one level that can be compared is (+1/0): r²SCAN+rVV10, HSE06 and DD-RSH-CAM make it shallow by the same hydrogen-like model, and differ by under 1% of the gap. These results aren't independent: the hybrids start from r²SCAN+rVV10's structures and spins, or from each other's, and try no other charge, and r²SCAN+rVV10 takes HSE06's band edges.", "formation_energy_from_the_elements_in_mid_gap": {"about": "The guest comes from its element at 0 K, and any atom that it replaces returns to its own, so no compound limits their chemical potentials. The Fermi level is in the middle of HSE06's gap, and each method has its own lowest charge there. The elements have r²SCAN's structures and magnetic orders in each method, but for weak moments and moves worth under 0.05 eV, and any change that r²SCAN found in a larger supercell is added in each. Unless it's noted otherwise, the r²SCAN and rev-vdW-DF2 values are VASP's, shifted by our DFT code's difference from it on single points in r²SCAN. The HSE06 value comes from the same code and supercells as its levels, with no dispersion forces. The rev-vdW-DF2 value comes from single points in VASP on r²SCAN's structures and spins, at each charge within 0.5 eV of the lowest in r²SCAN. HSE06's and rev-vdW-DF2's formation energies haven't been checked against measurements.", "r²SCAN+rVV10": {"program": "VASP, shifted towards our DFT code", "charge": 1, "energy_eV": -0.14}, "HSE06": {"program": "our DFT code", "charge": 1, "energy_eV": -0.1, "by_charge_with_fermi_level_at_valence_band_top_eV": {"+1": -0.81}}, "rev-vdW-DF2": {"program": "VASP, shifted towards our DFT code", "charge": 1, "energy_eV": -0.13}, "agreement": {"on_the_sign": "too near zero to tell", "spread_eV": 0.04, "spread_as_percent_of_the_mean_size": 32}}, "explaining_quantities": {"about": "These are for the first supercell, and the charges that came out stable, except those whose energy is only an estimate. Each functional relaxes from the last one's structure, and stops once it's predicted to gain under 8 meV more (16 in r²SCAN, after its first step), so distances may be a few hundredths of an Å off its own minimum, or still the last one's. One k-point can split bonds that should be equal, by as much as 6% for a soft centre in a narrow gap, and so a splitting of that size doesn't show a real distortion. A guest's move off its site may be false too. Orbitals are Kohn–Sham ones at the supercell's one k-point, which misses the band edges, and count from that functional's own valence-band top with no correction for the cell's charge, so they aren't transition levels. The nearest atoms needn't all be bonded.", "host_band_edges_on_r²SCAN+rVV10's_structure_with_the_mean_potentials_aligned": {"r²SCAN+rVV10": {"valence_band_top_eV": 0.0, "conduction_band_bottom_eV": 1.13}, "HSE06": {"valence_band_top_eV": -0.26, "conduction_band_bottom_eV": 1.17}}, "host_static_permittivity_in_r²SCAN_principal_values": [11.3, 11.3, 11.3], "r²SCAN+rVV10": {"moments_and_shares": "within VASP's atomic spheres", "nearest_atoms_of_the_replaced_atom_Å": {"Al": [2.51, 2.51, 2.51, 2.51]}, "by_charge": {"+1": {"no_atom_moved_in_this_functional": true, "nearest_atoms_Å": {"Al": [2.59, 2.6, 2.6, 2.61]}, "guest_off_its_site_Å": 0.0, "largest_move_of_a_host_atom_Å": 0.1, "the_cell's_moment_μB": 0, "highest_filled_orbital": {"eV": -0.57, "percent_on_the_guest": 1}, "lowest_empty_orbital": {"eV": 1.5, "percent_on_the_guest": 9}}}}, "HSE06": {"moments_and_shares": "Hirshfeld's and Voronoi's, in our DFT code", "nearest_atoms_of_the_replaced_atom_Å": {"Al": [2.51, 2.51, 2.51, 2.51]}, "by_charge": {"+1": {"no_atom_moved_in_this_functional": true, "nearest_atoms_Å": {"Al": [2.6, 2.6, 2.6, 2.62]}, "guest_off_its_site_Å": 0.0, "largest_move_of_a_host_atom_Å": 0.1, "the_cell's_moment_μB": 0, "highest_filled_orbital": {"eV": -0.61, "percent_on_the_guest": 1}, "lowest_empty_orbital": {"eV": 1.84, "percent_on_the_guest": 5}}}}, "DD-RSH-CAM": {"moments_and_shares": "Hirshfeld's and Voronoi's, in our DFT code", "nearest_atoms_of_the_replaced_atom_Å": {"Al": [2.51, 2.51, 2.51, 2.51]}, "by_charge": {"+1": {"no_atom_moved_in_this_functional": true, "nearest_atoms_Å": {"Al": [2.59, 2.6, 2.6, 2.62]}, "guest_off_its_site_Å": 0.0, "largest_move_of_a_host_atom_Å": 0.1, "the_cell's_moment_μB": 0, "highest_filled_orbital": {"eV": -0.61, "percent_on_the_guest": 1}, "lowest_empty_orbital": {"eV": 1.89, "percent_on_the_guest": 4}}}}}, "structure": {"host": {"relaxed_in": "r²SCAN+rVV10", "relaxed_by": "our DFT code", "cell": {"a": 6.035}, "sites": [["Al", "4e", 0.2401, 0.2401, 0.2401], ["Sb", "3c", 0, 0.5, 0.5], ["As", "1a", 0, 0, 0]], "starting_structure": "an ordered model of a disordered alloy, made by putting other elements into a structure from the Materials Project or the Crystallography Open Database and relaxing it with the learned potential PET-OMat"}, "defect_in_r²SCAN+rVV10": {"supercell_vectors_Å": [[-6.035, -6.035, 6.035], [-6.035, 6.035, 6.035], [-6.035, 0.0, -12.07]], "the_16_nearest_atoms_from_the_guest_by_charge_Å": {"+1": [["Al", 1.5, -1.49, -1.49], ["Al", -1.5, 1.5, -1.5], ["Al", -1.5, -1.5, 1.5], ["Al", 1.51, 1.51, 1.51], ["Sb", 0.03, -3.01, 3.02], ["Sb", -0.03, -3.01, -3.02], ["Sb", 0.01, 3.02, -3.02], ["Sb", 3.02, -3.02, 0.02], ["Sb", -3.03, -3.02, -0.02], ["Sb", -3.03, -0.03, -3.02], ["Sb", -3.03, 3.02, 0.02], ["Sb", -0.02, 3.02, 3.02], ["Sb", -3.02, 0.02, 3.03], ["Sb", 3.03, -0.03, 3.02], ["Sb", 3.03, 0.02, -3.02], ["Sb", 3.03, 3.02, -0.02]]}}}, "notes": {"on all the methods": ["Charges from +1 to −1 were calculated, in a supercell of 48 atoms whose images lie 10.5 Å apart. There, at one mean-value k-point, away from Γ, VASP relaxed 13 defect structures with PBEsol, and then, with r²SCAN+rVV10, the best at each charge that the defect held. A relaxation stops, often at its first step in the second functional, once it is predicted to gain under 4 meV more in the first or 8 meV in the second (16 after its first step), and that gain is counted. One that runs out of steps may have up to 50 meV left. The size correction (after Kumagai and Oba) uses a static permittivity of 11.3. Of the structures in PBEsol, 4 began from random distortions, at a charge of +1. Where PBEsol left other forms near the best there, the lowest few were relaxed in r²SCAN+rVV10 too. That stage found no clearly lower state that is counted.", "At a charge of −1 the extra electrons spread widely from each of the search's usual starting structures that settled in PBEsol, whose conduction band lies too low. So three distorted starting structures were relaxed again at a k-point where that band lies 0.26 eV higher. The lowest structure that kept those electrons localised gave no such state back at the usual k-point, with its atoms held. A DX centre isn't ruled out.", "Only the nearest neighbours are listed, so longer bonds may be left out.", "Every value leaves out spin–orbit coupling, which in r²SCAN+rVV10 narrows the host's gap by 0.18 eV (16%).", "The host was relaxed with its symmetry kept. On a coarser k-mesh that both codes took, VASP's gap with the supercell's PAW files differs from our DFT code's in HSE06 by +0.018 eV (+1.3%), and in DD-RSH-CAM by +0.088 eV (+6.0%). The conduction-band bottom is set by our DFT code's gap, so depths below it from VASP's cells would change by as much against VASP's own.", "DD-RSH-CAM's share of exact exchange comes from the electronic permittivity in r²SCAN, and wasn't made self-consistent. Fitted to the screening in the random-phase approximation on r²SCAN's bands, its inverse range is 1.16 Å⁻¹.", "The search can still miss a lower structure. In 91 settled defects of a random sample, twelve further random starting structures at each charge that they held lowered the least energy at some Fermi level by over 0.1 eV in 11, in r²SCAN's first supercell. The median of those falls was 0.4 eV (17% of the gap), and the largest 1.9 eV. Counting unstable charges too, 27 of 424 states fell by over 0.1 eV. This record's values include no such further random structures.", "To scale any error here, 0.1 eV is 7% of this crystal's gap in HSE06. The tests and other runs of ours that the methods' notes cite mostly used earlier builds of the programs."], "on r²SCAN+rVV10": ["Aligned by the mean electrostatic potential, HSE06's valence-band top lies 0.26 eV below r²SCAN+rVV10's, and its conduction-band bottom 0.04 eV above r²SCAN+rVV10's, whose gap is 1.13 eV with the supercell's settings. Unless it is said below, a deep level stays put while those edges move, so its depth changes by that edge's shift.", "With r²SCAN+rVV10, VASP also relaxed the states that are stable or nearly so in a larger supercell, of 96 atoms whose images lie 14.8 Å apart, and corrected them likewise. That changed their energies by −0.01 eV at +1. In that cell they and the perfect crystal were last relaxed with four k-points in place of one, which by itself changed their energies by up to 0.01 eV. The results include those changes, while the structures are the first cell's. Any other charge takes the change of the nearest one that was repeated. Counting from the valence-band top, the first cell alone gave (+1/0) shallow, about 0.021 eV from the conduction-band bottom by a hydrogen-like model.", "The level (+1/0) is shallow: no deeper state of its electron was found by a search that began in PBEsol, and a hydrogen-like model with a calculated band mass of 0.2 free-electron masses binds it by roughly 0.021 eV.", "At a charge of +1, it has 4 Al at 2.60 Å, where As had 4 Al at 2.51 Å.", "These energies put the crystal 26 meV per atom above its competing phases of other formulas, which is within the functional's error, so it is taken as level with them, which narrows the chemical potentials' range or fixes them.", "With the Fermi level at the valence-band top, the formation energy is 3.14 eV at a charge of −1. By these runs that charge is never stable, and in a larger cell the defect may not keep it.", "With the Fermi level less than 0.41 eV above the valence-band top its energy is below zero, so it would form until it had pushed the Fermi level back.", "The chemical potentials rest on energies at 0 K in r²SCAN+rVV10, by our DFT code, of the elements, the host and any competing phases, each relaxed within its symmetry and searched for lower magnetic states in small cells. Those phases were picked from lists of known and predicted crystals by earlier calculations and learned potentials' estimates, so one may have been missed. Unmeasured cells that seem to be only the host with a little of the guest weren't counted."], "on HSE06": ["Our DFT code then relaxed the perfect cell and three of the defect's structures in HSE06, on the same lattice but without dispersion forces. The perfect cell's atoms moved by up to 0.01 Å, which gained 0.00 eV, and the defect's structures were given the same moves beforehand. The valence-band top and the gap of 1.42 eV are HSE06's by our DFT code for the crystal's own cell, whose atoms were relaxed likewise, but on a k-mesh and with its symmetry kept. That hardly changed the gap.", "At each structure's end our DFT code searched for a lower electronic state, with the net spin free. The atoms were held in that search, so it can miss a state that is lower only once they have moved. For the states that count it found none more than 0.03 eV lower.", "With r²SCAN+rVV10, VASP also relaxed the states that are stable or nearly so in a larger supercell, of 96 atoms whose images lie 14.8 Å apart, and corrected them likewise. That changed their energies by −0.01 eV at +1. In that cell they and the perfect crystal were last relaxed with four k-points in place of one, which by itself changed their energies by up to 0.01 eV. HSE06 wasn't run in that cell, and its energies at those charges are given the same changes. Any other charge takes the change of the nearest one that was repeated.", "As the Fermi level rises through the gap, the defect's charge goes from +1 to 0. (+1/0) is shallow: no deeper state of its electron was found, and a hydrogen-like model with a calculated band mass of 0.2 free-electron masses binds it by roughly 0.021 eV. No negative state was found to be stable in the gap (though the crossing (+1/−1) lies only 0.30 eV inside the conduction band).", "Counting from the valence-band top, the study from r²SCAN+rVV10's energies, in the same gap, has (+1/0) shallow, about 0.021 eV from the conduction-band bottom by a hydrogen-like model.", "At a charge of +1, it has 4 Al at 2.60 Å, where As had 4 Al at 2.52 Å.", "The defect's own relaxation in HSE06 gained 0.00 eV at +1, 0.00 eV at 0 and 0.00 eV at −1.", "A shallow level's depth isn't the hybrid's own, since the model takes the mass and permittivity that the study in r²SCAN used."], "on DD-RSH-CAM": ["Our DFT code then relaxed the perfect cell and three of the defect's structures in DD-RSH-CAM, on the same lattice but without dispersion forces. The perfect cell's atoms hardly moved. The valence-band top and the gap of 1.47 eV are DD-RSH-CAM's by our DFT code for the crystal's own cell, whose atoms were relaxed likewise, but on a k-mesh and with its symmetry kept. That hardly changed the gap. DD-RSH-CAM's share of exact exchange falls from 100% at short range to 10% at long range, which is the inverse of the crystal's electronic permittivity, and is half way between at 0.4 Å.", "At each structure's end our DFT code searched for a lower electronic state, with the net spin free. The atoms were held in that search, so it can miss a state that is lower only once they have moved. For the states that count it found none more than 0.03 eV lower.", "With r²SCAN+rVV10, VASP also relaxed the states that are stable or nearly so in a larger supercell, of 96 atoms whose images lie 14.8 Å apart, and corrected them likewise. That changed their energies by −0.01 eV at +1. In that cell they and the perfect crystal were last relaxed with four k-points in place of one, which by itself changed their energies by up to 0.01 eV. DD-RSH-CAM wasn't run in that cell, and its energies at those charges are given the same changes. Any other charge takes the change of the nearest one that was repeated.", "As the Fermi level rises through the gap, the defect's charge goes from +1 to 0. (+1/0) is shallow: no deeper state of its electron was found, and a hydrogen-like model with a calculated band mass of 0.2 free-electron masses binds it by roughly 0.021 eV. No negative state was found to be stable in the gap (though the crossing (+1/−1) lies only 0.24 eV inside the conduction band).", "Counting from the valence-band top, the study from r²SCAN+rVV10's energies, in HSE06's gap of 1.4 eV, has (+1/0) shallow, about 0.021 eV from the conduction-band bottom by a hydrogen-like model.", "At a charge of +1, it has 4 Al at 2.60 Å, where As had 4 Al at 2.51 Å.", "The defect's own relaxation in DD-RSH-CAM gained 0.00 eV at +1, 0.00 eV at 0 and 0.00 eV at −1.", "A shallow level's depth isn't the hybrid's own, since the model takes the mass and permittivity that the study in r²SCAN used."]}, "run_times": ["HSE06 single point, with a search for lower states, in our DFT code (48 atoms): 87 s on 8 vCPUs (AMD EPYC).", "HSE06 relaxation, with a search for lower states, in our DFT code (48 atoms): 15 s on one H200.", "HSE06 band edges of the host in our DFT code (8 atoms): 7 s on 16 vCPUs (AMD EPYC).", "HSE06 relaxation of the host's own cell in our DFT code (8 atoms): 12 s on 8 vCPUs (Intel Xeon).", "HSE06 band edges of the host in our DFT code (8 atoms): 7 s on 8 vCPUs (AMD EPYC).", "HSE06 relaxation, with a search for lower states, in our DFT code, 3 runs (48 atoms): 198 to 277 s each on 8 vCPUs (Intel Xeon).", "DD-RSH-CAM single point, with a search for lower states, in our DFT code (48 atoms): 124 s on 8 vCPUs (AMD EPYC).", "DD-RSH-CAM relaxation, with a search for lower states, in our DFT code, 4 runs (48 atoms): 78 to 419 s each on 8 vCPUs (AMD EPYC, Intel Xeon).", "DD-RSH-CAM band edges of the host in our DFT code (8 atoms): 8 s on 16 vCPUs (AMD EPYC).", "DD-RSH-CAM relaxation of the host's own cell in our DFT code (8 atoms): 22 s on 8 vCPUs (Intel Xeon).", "DD-RSH-CAM band edges of the host in our DFT code (8 atoms): 44 s on 8 vCPUs (Intel Xeon).", "HSE06 single point of a reference in our DFT code, 2 runs (2 to 3 atoms): 17 to 28 s each on 8 vCPUs (AMD EPYC).", "r²SCAN+rVV10 single point, with a search for lower states, in our DFT code, 2 runs (48 atoms): 48 to 87 s each on 8 vCPUs (Intel Xeon).", "r²SCAN+rVV10 single point of a reference in our DFT code, 2 runs (2 to 3 atoms): 3 to 7 s each on 8 vCPUs (AMD EPYC, Intel Xeon)."]}